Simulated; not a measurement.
{"formula": "Zr3Cu2Al7", "space_group": "R-3m", "property": "Bader charges", "method": {"name": "r²SCAN, with Bader's analysis of the density", "program": "our DFT code", "known_error": "In our tests on over 100 crystals, our DFT code's and VASP's mean charges of an element differed by 0.01 e in the median, and by about 0.3 e at most, in perchlorates, where our DFT code's match a calculation with all the electrons."}, "notes": ["Sites are numbered by element in the order of the structure's list, and are given only where an element's atoms differ by 0.05 e or more.", "A Bader charge is not an oxidation state: in a salt it's usually smaller, and in an alloy it also counts how the atoms share the space.", "Our own script averages the atoms' charges, and gives any maximum of the density on a bond between two like atoms of a non-metal or metalloid to those atoms.", "Electrons between the atoms, as in an electride, count as an atom's unless the density has a maximum there."], "values": {"mean_charges_e": {"Zr": 1.13, "Cu": -2.35, "Al": 0.19}, "charges_of_unlike_sites_e": {"Zr1": 1.36, "Zr2": 1.01, "Al1": -0.21, "Al2": 0.25}, "mean_basin_volumes_Å3": {"Zr": 17.1, "Cu": 22.3, "Al": 14.4}}, "structure": {"cell": {"a": 5.283, "c": 24.412}, "sites": [["Zr", "3a", 0, 0, 0], ["Zr", "6c", 0, 0, 0.1428], ["Cu", "6c", 0, 0, 0.3344], ["Al", "3b", 0, 0, 0.5], ["Al", "18h", 0.1639, 0.8361, 0.2534]], "relaxed_in": "r²SCAN", "starting_structure": "a calculated one from the Alexandria database"}, "ground_state": {"method": "r²SCAN", "program": "our DFT code", "energy_above_hull_meV_per_atom": 39, "magnetic_order": "none"}, "run_times": {"this_property": ["Our DFT code, r²SCAN single point with Bader charges (12 atoms, 500 k-points): 74 s on 4 vCPUs (AMD EPYC)."]}}